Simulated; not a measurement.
{"formula": "Ce2Br5F2", "space_group": "Cmmm", "property": "electric field gradients and quadrupole couplings", "method": {"name": "r²SCAN+U (U = 1 eV on Ce)", "program": "dft", "known_error": "In our tests on 74 crystals, none a known magnet or with a U, 83 quadrupole couplings lay typically 10% from the measured ones, but small ones can be far off, and in four salts with nearly degenerate d orbitals Fe's Mössbauer splittings were mostly 1.6 to 3 times too large."}, "notes": ["The gradients are for atoms at rest. Vzz is the tensor's principal value of largest size. A coupling is the size of eQVzz/h, for the isotope's tabulated quadrupole moment Q (Stone, IAEA, INDC(NDS)-0833, 2021). A site's number counts its element's sites in the structure's order.", "Spin–orbit coupling is left out, which can move the gradients at and beside Ce. In our tests it moved some heavy elements' by next to nothing, and Bi's in Bi₂Se₃ by over half.", "The remaining notes are on the crystal's structure and ground state.", "r²SCAN+U can choose the wrong magnetic order, or give one to a crystal that really has none."], "caution": "Some of these results are doubtful; see the notes after them.", "structure": {"cell": {"a": 9.031, "b": 14.811, "c": 4.509}, "sites": [["Ce", "4i", 0, 0.1992, 0], ["Br", "2a", 0, 0, 0], ["Br", "8p", 0.189, 0.3604, 0], ["F", "4j", 0, 0.1985, 0.5]], "relaxed_in": "r²SCAN+U (U = 1 eV on Ce)", "starting_structure": "a calculated one, made by putting other elements into a structure from the Materials Project or the Crystallography Open Database and relaxing it with the learned potential PET-OMat"}, "values": {"sites": {"Ce": {"Vzz_1e21_V_per_m2": null}, "Br1": {"Vzz_1e21_V_per_m2": 19.1, "asymmetry": 0.61, "Vzz_axis": "along b (towards a neighbouring Ce)", "isotope": "79Br", "quadrupole_coupling_size_MHz": 143, "highest_NQR_line_MHz": 75.8}, "Br2": {"Vzz_1e21_V_per_m2": 9.81, "asymmetry": 0.42, "isotope": "79Br", "quadrupole_coupling_size_MHz": 73.2, "highest_NQR_line_MHz": 37.7}, "F": {"Vzz_1e21_V_per_m2": 4.15, "asymmetry": 0.01}}}, "ground_state": {"method": "r²SCAN+U", "program": "dft", "energy_above_hull_meV_per_atom": 88, "magnetic_order": "ferromagnetic", "kind_of_order_is_decided_in_this_method": false}, "notes_on_the_results": {"notes": ["In 10²¹ V/m², Vzz comes out as −10.6 (asymmetry 0.25) at Ce. That isn't given as a value, since the f shell may be partly filled, and this calculation can't be relied on for which of its orbitals are filled.", "By Löwdin's projections, Br1's p orbital along the axis of Vzz holds 1.67 electrons, and the two across it 1.86 each on average; Br2's p orbital along the axis of Vzz holds 1.69 electrons, and the two across it 1.82 each on average. These counts move charge from anions to cations, so they compare only between sites with like neighbours, and to about 0.03 electron. In our tests an imbalance of under 0.2 electron followed the gradient poorly.", "At F, a coarser mesh of k-points may change the gradient by up to a quarter, or by 0.04 × 10²¹ V/m² where it is small.", "The gradients are those of the magnetic state, whose order, uneven filling of the orbitals or slight distortion can give a site a gradient or an asymmetry that the structure's symmetry forbids. Where it makes a site's atoms differ, the largest is given. Vzz runs from +7.82 to +9.81 at Br2. An NQR line leaves out the hyperfine field of that order, which would split it.", "The remaining notes are on the crystal's structure and ground state.", "The magnetic order is undecided, since the lowest states are too close to rank with confidence.", "The electrons with a U may settle in several states, and this is the lowest that a search found in this cell.", "The crystal comes out as a metal with its U, which suits insulators: a U favours moments, and an order of charges or orbitals that would open a gap can be missed."]}, "run_times": {"this_property": ["r²SCAN+U single point with electric field gradients, 2 runs (9 atoms, spin-polarised): 2.3 min (600 k-points) and 2.7 min (1,296 k-points) on 16 vCPUs.", "r²SCAN+U single point (9 atoms, 384 k-points, spin-polarised): 92 s on 16 vCPUs (Intel Xeon).", "Together these used 1.8 vCPU-hours."]}}